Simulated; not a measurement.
{"formula": "RbTlO", "space_group": "C2/m", "property": "effective masses", "method": {"name": "r²SCAN+rVV10 without spin–orbit coupling or phonons, as the bare bands' conductivity masses, averaged over each edge's carriers at 300 K", "program": "The DFT code and BoltzTraP2 26.3.1", "known_error": "In our tests against HSE06 with spin–orbit coupling, r²SCAN's mean masses were 8% off for the electrons of 12 semiconductors and 13% off for the holes of nine, which were mostly too light."}, "notes": ["A carrier's mass is the harmonic mean over directions.", "The distance to the next band is the least at one k-point, among the states within 0.1 eV of the edge.", "Coordinates of k are in the reciprocal axes of the conventional cell.", "The remaining notes are on the crystal's structure and ground state.", "The gap in r²SCAN+rVV10 is typically 20 to 30% too narrow, by our tests."], "caution": "Some of these results are doubtful; see the notes after them.", "structure": {"cell": {"a": 13.405, "b": 3.645, "c": 6.361, "beta": 106.72}, "sites": [["Rb", "4i", 0.1239, 0, 0.3442], ["Tl", "4i", 0.3579, 0, 0.1476], ["O", "4i", 0.2489, 0, 0.7896]], "relaxed_in": "r²SCAN+rVV10", "starting_structure": "a calculated one from the Materials Project"}, "values": {"electron_mass_mₑ": 0.41, "electron_masses_by_direction_mₑ": {"at 9° from [10−1]": 0.34, "at 30° from the normal to the ab plane": 0.46, "along b": 0.48}, "electron_density_of_states_mass_mₑ": 0.65, "effective_density_of_conduction_states_at_300_K_per_cm3": 1.3e+19, "conduction_bottom_at": "near k = (0.74, 0, 0.38)", "distance_to_the_next_conduction_band_eV": 1.32, "hole_mass_mₑ": 1.7, "hole_masses_by_direction_mₑ": {"at 15° from the normal to the bc plane": 0.99, "along b": 2.1, "at 15° from c": 3.6}, "hole_density_of_states_mass_mₑ": 3.5, "effective_density_of_valence_states_at_300_K_per_cm3": 1.6e+20, "valence_top_at": "near k = (0, 0.33, 0)", "distance_to_the_next_valence_band_eV": 0.76}, "ground_state": {"method": "r²SCAN+rVV10", "program": "dft", "energy_above_hull_meV_per_atom": 0, "magnetic_order": "none"}, "notes_on_the_results": {"notes": ["HSE06 puts the valence top near k = (0, 0.4, 0), so the holes' masses may differ from these."]}, "run_times": {"this_property": ["r²SCAN+rVV10 single point with band energies, 2 runs (6 atoms, 80 k-points): 9 s (bands at 2 k-points) and 14 s (bands at 109 k-points) on 4 vCPUs (Intel Xeon).", "r²SCAN+rVV10 single point with band energies, 4 runs (6 atoms, 80 k-points): from 4 s (bands at 320 k-points) to 8 s (bands at 247 k-points) on 16 vCPUs, summing to 23 s.", "BoltzTraP2, band interpolation and Boltzmann transport (6 atoms, 2 bands, 597 irreducible k-points): 8 s on 4 vCPUs (AMD EPYC).", "Together these used 8.2 vCPU-minutes."]}}